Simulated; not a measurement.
{"title": "Be dissolved in WC", "series": ["Be in conducting carbides, between the sites", "Be in conducting carbides, on a metal's site", "Be in conducting carbides, on a non-metal's site", "Guests in WC, between the sites", "Guests in WC, on the C site", "Guests in WC, on the W site"], "method": "Plane-wave PAW DFT in our DFT code, in a neutral periodic cell of the ideal crystal, of fixed size, at 0 K, with no zero-point energy or spin–orbit coupling. The learned potential PET-OMat-S 1.0 proposed starting structures, and gives none of the values. r²SCAN relaxed them with quicker settings: a 2×2×2 k-mesh, a smearing of 0.2 eV, coarser grids, larger cores for a host's late metals, and plane waves that fade out around 390 eV. r²SCAN's energies are single points at those structures, on a 6×6×6 mesh (interpolated from a coarser one) with that cutoff at 390 eV and a search for lower electronic and magnetic states, and are extrapolated from a smearing of 0.1 eV to none. PBEsol, RPBE and optB86b-vdW gave single points on the coarse mesh, with spin only where r²SCAN has moments and with those structures stretched to each one's own lattice, and take r²SCAN's correction for the mesh.", "definitions": "A solution energy is that of putting one guest atom in the crystal, and is positive where that costs energy. The guest comes from hexagonal close-packed Be. A removed host atom goes to a reservoir at either of two limits. Each is where the host meets that pure element (body-centred cubic W; diamond) or, if that comes first, where the other element's vacancies cost nothing. Each method has its own limits, which are named as in r²SCAN. These are outer bounds, which ignore antisites, the host's other compounds and any that the guest would form. A relaxation volume is by how much the defect would swell the crystal at a fixed shape (which the bulk modulus also assumes), from the cell's pressure. The strain energy is roughly what that swelling would take off the solution energy, and hasn't been taken off. A route's highest saddle includes the making of any vacancy, and so is its activation energy in equilibrium, along its easiest direction. Routes and sites that aren't listed aren't compared, and may be lower.", "known_errors": "These solution energies haven't been checked against measurements. Interstitials' barriers in compounds haven't been checked against measurements. In compounds, activation energies were on average 51% off the measured ones, and 9 of 10 were too high. That misses our mark for the values. In tests, a final mesh 1.6 times as dense moved 9 solution energies by 0.03 eV on average (0.9% of their size, and 0.06 eV at most). Cells of twice the size moved 15 solution energies by 0.05 eV on average (1.4% of their size, and 0.19 eV at most). VASP in our DFT code's place moved 9 solution energies by 0.01 eV on average (0.3% of their size, and 0.03 eV at most).", "doubts": ["Some of these results are doubtful; see the notes after them."], "host": {"name": "WC", "structure": "WC type", "space_group": "P-6m2 (187)", "r²SCAN lattice constants, Å": [2.913, 2.913, 2.836], "r²SCAN bulk modulus, GPa": 404, "supercell": "128 sites, at least 11.34 Å from their images", "formation energy, eV per atom": {"r²SCAN": -0.23, "PBEsol": -0.25, "RPBE": -0.2, "optB86b-vdW": -0.25}, "r²SCAN mean Bader charges, e": {"W": 1.49, "C": -1.49}, "r²SCAN chemical potentials, in eV from the pure elements'": {"W-rich": {"W": 0.0, "C": -0.46}, "C-rich": {"W": -0.46, "C": 0.0}}}, "sites": {"on the W site": {"solution energy, eV": {"against pure W": {"r²SCAN": 4.7, "PBEsol": 4.69, "RPBE": 4.36, "optB86b-vdW": 4.57}, "W-rich": {"r²SCAN": 4.7, "PBEsol": 4.69, "RPBE": 4.36, "optB86b-vdW": 4.57}, "C-rich": {"r²SCAN": 4.23, "PBEsol": 4.2, "RPBE": 3.96, "optB86b-vdW": 4.08}}, "agreement": "r²SCAN, PBEsol, RPBE and optB86b-vdW put its value against pure W from 4.36 to 4.70 eV, a spread of 7% of r²SCAN's value.", "in r²SCAN": {"guest's nearest atoms' distances, Å": {"C": [2.02, 2.04, 2.06, 2.51, 2.52, 2.54], "W": [2.5]}, "guest's Bader charge, e": 1.63, "guest's Bader volume, Å³": 2.3, "guest's moment, μB": 0.0, "relaxation volume, Å³": -2.0, "those distances in the perfect crystal, Å": {"C": [2.2, 2.2, 2.2, 2.2, 2.2, 2.2], "W": [2.84, 2.84]}, "guest's distance from the site, Å": 0.33, "largest move of a host atom, Å": 0.11, "strain energy of the fixed cell, eV": 0.0, "atoms around the guest (x y z from it, Å)": "C 1.47 -0.83 -1.11; C -1.49 -0.83 -1.12; C -0.01 1.73 -1.12; W -0.01 0.02 -2.50; C 1.53 -0.87 1.79; C -1.55 -0.87 1.79; C -0.01 1.80 1.79; W 1.45 -2.48 0.33; W -1.47 -2.48 0.33; W 2.89 0.01 0.33; W -2.91 0.01 0.33; W 1.43 2.54 0.33; W -1.45 2.54 0.33; W -0.01 0.02 3.06"}}, "on the C site": {"solution energy, eV": {"against pure C": {"r²SCAN": 3.86, "PBEsol": 3.67, "RPBE": 3.5, "optB86b-vdW": 3.6}, "W-rich": {"r²SCAN": 3.4, "PBEsol": 3.18, "RPBE": 3.1, "optB86b-vdW": 3.11}, "C-rich": {"r²SCAN": 3.86, "PBEsol": 3.67, "RPBE": 3.5, "optB86b-vdW": 3.6}}, "agreement": "r²SCAN, PBEsol, RPBE and optB86b-vdW put its value against pure C from 3.50 to 3.86 eV, a spread of 9% of r²SCAN's value.", "in r²SCAN": {"guest's nearest atoms' distances, Å": {"W": [2.25, 2.25, 2.25, 2.25, 2.25, 2.25], "C": [2.83, 2.83, 2.91, 2.91, 2.91, 2.91, 2.91, 2.92]}, "guest's Bader charge, e": 1.35, "guest's Bader volume, Å³": 2.2, "guest's moment, μB": 0.0, "relaxation volume, Å³": 3.9, "those distances in the perfect crystal, Å": {"W": [2.2, 2.2, 2.2, 2.2, 2.2, 2.2], "C": [2.84, 2.84]}, "guest's distance from the site, Å": 0.0, "largest move of a host atom, Å": 0.05, "strain energy of the fixed cell, eV": 0.01, "atoms around the guest (x y z from it, Å)": "W 0.00 -1.72 -1.44; W 0.00 -1.72 1.44; W 1.49 0.86 1.44; W 1.49 0.86 -1.44; W -1.49 0.86 1.44; W -1.49 0.86 -1.44; C 0.00 0.00 2.83; C 0.00 0.00 -2.83; C 1.45 -2.52 0.00; C 2.91 0.01 0.00; C -1.45 -2.52 0.00; C 1.46 2.52 0.00; C -2.91 0.01 0.00; C -1.47 2.52 0.00"}}, "added, as an interstitial": {"solution energy, eV": {"r²SCAN": 0.67, "PBEsol": 0.73, "RPBE": 0.76, "optB86b-vdW": 0.76}, "agreement": "r²SCAN, PBEsol, RPBE and optB86b-vdW put it from 0.67 to 0.76 eV, a spread of 13% of r²SCAN's value.", "in r²SCAN": {"form": "The guest lies off the sites, 1.68 Å from the nearest.", "guest's nearest atoms' distances, Å": {"C": [1.72, 1.72, 1.72]}, "guest's Bader charge, e": 1.44, "guest's Bader volume, Å³": 1.7, "guest's moment, μB": 0.0, "relaxation volume, Å³": 5.5, "atoms around the guest (x y z from it, Å)": "C 1.49 0.86 0.00; C 0.00 -1.72 0.00; C -1.49 0.86 0.00; W 0.00 1.74 -1.46; W 1.50 -0.87 -1.46; W 1.50 -0.87 1.46; W -1.50 -0.87 -1.46; W 0.00 1.74 1.46; W -1.50 -0.87 1.46; C -1.46 0.84 2.84; C -1.46 0.84 -2.84; C 1.46 0.84 2.84; C 0.00 -1.69 2.84; C 1.46 0.84 -2.84; C 0.00 -1.69 -2.84; C 2.92 -1.69 0.00; C 0.00 3.37 0.00; C -2.92 -1.69 0.00", "strain energy of the fixed cell, eV": 0.03}}}, "compared": {"W-rich": {"lowest of these sites": {"r²SCAN": "interstitial", "PBEsol": "interstitial", "RPBE": "interstitial", "optB86b-vdW": "interstitial"}, "each route's highest saddle over the guest on its lowest site, eV": {"as an interstitial": {"r²SCAN": 5.53, "PBEsol": 5.14, "RPBE": 5.05, "optB86b-vdW": 5.15}, "by W vacancies": {"r²SCAN": 12.81, "PBEsol": 13.24, "RPBE": 11.94, "optB86b-vdW": 12.77}, "by C vacancies": {"r²SCAN": 7.8, "PBEsol": 7.24, "RPBE": 6.92, "optB86b-vdW": 7.16}}, "lowest of these routes": {"r²SCAN": "as an interstitial", "PBEsol": "as an interstitial", "RPBE": "as an interstitial", "optB86b-vdW": "as an interstitial"}}, "C-rich": {"lowest of these sites": {"r²SCAN": "interstitial", "PBEsol": "interstitial", "RPBE": "interstitial", "optB86b-vdW": "interstitial"}, "each route's highest saddle over the guest on its lowest site, eV": {"as an interstitial": {"r²SCAN": 5.53, "PBEsol": 5.14, "RPBE": 5.05, "optB86b-vdW": 5.15}, "by W vacancies": {"r²SCAN": 11.88, "PBEsol": 12.26, "RPBE": 11.13, "optB86b-vdW": 11.79}, "by C vacancies": {"r²SCAN": 8.72, "PBEsol": 8.22, "RPBE": 7.73, "optB86b-vdW": 8.14}}, "lowest of these routes": {"r²SCAN": "as an interstitial", "PBEsol": "as an interstitial", "RPBE": "as an interstitial", "optB86b-vdW": "as an interstitial"}}}, "notes_on_the_results": {"doubts": ["In r²SCAN the guest and a vacancy on the W sites still attract by 0.22 eV when 5.05 Å apart. If that comes from the cell's size, that site's solution, binding and activation energies are off by up to as much.", "The route by W vacancies has doubts, which its own record lists."]}, "run_times": ["r²SCAN relaxation of the perfect supercell, in our DFT code (128 atoms): 47 s on 16 vCPUs (AMD EPYC).", "r²SCAN single points at the full cutoff, on the fine mesh with a search for lower electronic states, and on the coarse mesh, in our DFT code (128 atoms): 577 s on 16 vCPUs (AMD EPYC).", "single points in PBEsol, RPBE, optB86b-vdW, in our DFT code (128 atoms): 96 s on 8 vCPUs (AMD EPYC).", "relaxations of a reference crystal or molecule in each functional, in our DFT code, 8 runs (1 to 8 atoms): 4 to 17 s each on 8 vCPUs (AMD EPYC).", "a search for single sites' forms with the learned potential PET-OMat-S 1.0, which only proposes structures, 2 runs (128 atoms): 55 to 104 s each on 4 vCPUs (AMD EPYC).", "r²SCAN relaxations of one site, in our DFT code, 2 runs (128 atoms): 84 to 116 s each on 8 vCPUs (AMD EPYC 9755).", "r²SCAN single points at the full cutoff, on the fine mesh with a search for lower electronic states, and on the coarse mesh, in our DFT code, 5 runs (128 to 129 atoms): 26 to 30 s each on one H100.", "single points in PBEsol, RPBE, optB86b-vdW, in our DFT code, 3 runs (128 to 129 atoms): 13 to 20 s each on one H100.", "a search for forms and paths with the learned potential PET-OMat-S 1.0, which only proposes structures (129 atoms): 1,322 s on 8 vCPUs (Intel Xeon).", "a stretch of the search for the lowest path, which is many r²SCAN relaxations and elastic bands, in our DFT code, 2 runs (129 atoms): 152 to 192 s each on one H100.", "a search for forms and paths with the learned potential PET-MAD-S 1.6, which only proposes structures (129 atoms): 2,957 s on 8 vCPUs (AMD EPYC)."]}